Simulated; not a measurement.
{"formula": "SrIr2Ge2", "space_group": "I4/mmm", "property": "electron–phonon coupling and superconductivity", "method": {"name": "Harmonic phonons and their coupling to the electrons by linear response in PBEsol, with spin–orbit coupling, and then the isotropic Eliashberg equations, with an assumed μ* of 0.13, the conventional value (arXiv:cond-mat/9604124), which we take at the phonons' root mean square energy", "program": "dft", "known_error": "In our tests on 11 heavy superconductors it gave 0.4 to 3.4 times the measured transition temperatures, and typically 0.8 times."}, "notes": ["The mesh of phonons stands for a supercell 12 Å wide. The electrons' smearing of 0.4 eV, with which the phonons were calculated, can hide a weak charge-density wave. For the sums over the Fermi surface, the phonons and their coupling were interpolated onto a much denser mesh.", "A transition temperature of zero means that none was found down to 0.1 K.", "It's in PBEsol since we don't run r²SCAN's linear response with spin–orbit coupling."], "caution": "Some of these results are doubtful; see the notes after them.", "values": {"electron_phonon_coupling_lambda": 0.23, "lambda_by_the_element_that_moves": {"Sr": 0.04, "Ir": 0.12, "Ge": 0.07}, "three_lowest_branches_share_of_lambda_percent": 42, "most_strongly_coupled_share_of_the_zone_that_gives_half_of_lambda_percent": 40, "superconducting_temperature_K": 0.0, "superconducting_temperature_at_other_mu_star_K": {"0.10": 0, "0.16": 0}, "superconducting_temperature_anisotropic_K": 0.0, "sommerfeld_coefficient_with_phonon_enhancement_mJ_per_K2_per_mol_of_formula_units": 3.8, "states_of_both_spins_at_fermi_level_per_eV_per_atom": 0.26, "plasma_energy_eV": 3.8, "root_mean_square_fermi_speed_1e6_m_per_s": 0.63, "coupling_weighted_logarithmic_mean_phonon_energy_meV": 14, "coupling_weighted_root_mean_square_phonon_energy_meV": 17, "lambda_times_mean_square_phonon_energy_meV2": 68, "phonon_energy_below_which_half_of_lambda_lies_meV": 13, "highest_phonon_energy_meV": 31}, "structure": {"cell": {"a": 4.2, "c": 10.794}, "sites": [["Sr", "2a", 0, 0, 0], ["Ir", "4d", 0, 0.5, 0.25], ["Ge", "4e", 0, 0, 0.3687]], "relaxed_in": "r²SCAN", "starting_structure": "a calculated one from the Materials Project"}, "ground_state": {"method": "r²SCAN", "program": "dft", "energy_above_hull_meV_per_atom": 0, "magnetic_order": "none"}, "notes_on_the_results": {"notes": ["The values aren't for the structure given, but for the one to which it relaxes again in PBEsol without spin–orbit coupling, where its volume is 2.4% smaller.", "With an eighth of the points on the mesh for the Fermi surface, λ comes out within 1%. The full mesh's density of states is within 3% of the converged one. The phonons' own mesh wasn't refined. At q = (0.5, 0, 0.5) in the reciprocal axes of the cell that is given, where a distortion would double the primitive cell, the phonons are merely interpolated, so an instability there could be missed."]}, "run_times": {"this_property": ["PBEsol single point, 2 runs (5 atoms): 5 s (128 k-points) and 13 s (972 k-points) on 4 vCPUs (Intel Xeon).", "PBEsol relaxation (5 atoms, 400 k-points, 6 steps): 10 s on 4 vCPUs (Intel Xeon).", "PBEsol+SOC DFPT electron–phonon coupling with its ground state, Boltzmann resistivity and Eliashberg equations (5 atoms, 432 k-points, 16-point q-mesh, 8,192-point fine k- and q-mesh): 1.8 h on 60 vCPUs (Intel Xeon).", "Together these used 107 vCPU-hours."]}}